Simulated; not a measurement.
{"formula": "TiNbZn", "space_group": "Fmm2", "property": "orbital make-up of the electronic states", "method": {"name": "r²SCAN, with Löwdin's projections of the states", "program": "our DFT code", "known_error": "In our tests on 61 crystals, our DFT code and VASP agreed within 0.05 eV on a centre and 1 point on a share nine times in ten, but another choice of orbitals often changes a share by 10 to 60% of itself, and typically moves a centre by 0.1 eV, or by 0.3 for an early metal's d and 0.7 for a metal's p."}, "notes": ["Our DFT code projects the states on free atoms' orbitals, made orthogonal by Löwdin's method, and our own script averages over energy, so counts and shares are approximate.", "A shell's centre is the mean energy of the middle 80% of its filled states, over all its element's atoms, and its marks are the means around their 10% and 90% points. Its count includes its share of the bonds, so a formally empty shell has one too.", "In our tests against measurement (in arXiv:1505.05245 and arXiv:2007.11150), r²SCAN put the d states of Zn and Cd 1.6 to 3.2 eV too high.", "Energies are from the Fermi level, and states are counted down to −17 eV. A shell may have gaps between its marks, so its centre is a mean and needn't be a level. Weight in a distant band can pull a mark far out, and the centre too.", "Densities of states are of both spins, and are converged to about 5%, except beside narrow peaks and in dips. Those at the Fermi level are averaged over about 0.1 eV, so beside a steep edge they take in its tail.", "The rest of the states lies in shells that aren't named, such as most elements' outer s, or in no orbital, as between the atoms. Most metals' empty p shells aren't projected on, so their neighbours' counts and shares take in part of that weight.", "The remaining notes are on the crystal's structure and ground state.", "r²SCAN can give a metal moments that are too large, or that the real one lacks, and can choose the wrong order."], "caution": "The crystal's structure or ground state is in some doubt; see the notes after the results.", "structure": {"cell": {"a": 3.713, "b": 4.064, "c": 13.06}, "sites": [["Ti", "4a", 0, 0, 0], ["Nb", "4a", 0, 0, 0.3253], ["Zn", "4a", 0, 0, 0.6599]], "relaxed_in": "r²SCAN", "starting_structure": "a calculated one from the Alexandria database"}, "values": {"filled_shells": {"Ti 3d": {"electrons_per_atom": 3.0, "centre_eV": -1.38, "lower_mark_eV": -3.1, "upper_mark_eV": -0.3}, "Nb 4d": {"electrons_per_atom": 4.5, "centre_eV": -1.83, "lower_mark_eV": -3.8, "upper_mark_eV": -0.5}, "Zn 3d": {"electrons_per_atom": 9.9, "centre_eV": -7.3, "lower_mark_eV": -7.6, "upper_mark_eV": -7.0}}, "states_at_the_fermi_level_per_eV_per_atom": 0.57, "mean_states_per_eV_per_atom_in_ranges_from_the_fermi_level": {"−1.5 to 0 eV": 0.97, "−0.3 to 0 eV": 0.68, "0 to 0.3 eV": 0.62, "0 to 1.5 eV": 0.68}, "shares_at_the_fermi_level_percent": {"Ti 3d": 38, "Nb 4d": 36, "Zn 3d": 1, "the rest": 26}, "states_at_the_fermi_level_per_eV_per_atom_of_its_element": {"Ti 3d": 0.65, "Nb 4d": 0.61, "Zn 3d": 0.01}}, "ground_state": {"method": "r²SCAN", "program": "our DFT code", "energy_above_hull_meV_per_atom": 62, "magnetic_order": "antiferromagnetic", "kind_of_order_is_decided_in_this_method": false}, "notes_on_the_results": {"notes": ["Within 1.5 eV of the Fermi level the density of states, per eV and atom and averaged over about 0.1 eV, is highest (1.16) at −1.00 eV. It stays above half of that from −2.88 to −0.08 eV, which reaches beyond those 1.5 eV. Within 1.5 eV of the Fermi level it is lowest (0.47) at +1.25 eV.", "The remaining notes are on the crystal's structure and ground state.", "The magnetic order is undecided, since the lowest states are too close to rank with confidence."]}, "run_times": {"this_property": ["Our DFT code, r²SCAN single point with density of states (6 atoms, 507 k-points, 2,880-point k-mesh for the density of states, spin-polarised): 39 s on 16 vCPUs (AMD EPYC)."]}}